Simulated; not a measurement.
{"formula": "LaNiZnN", "space_group": "P4/nmm", "property": "Bader charges", "method": {"name": "r²SCAN, with Bader's analysis of the density", "program": "our DFT code", "known_error": "In our tests on over 100 crystals, our DFT code's and VASP's mean charges of an element differed by 0.01 e in the median, and by about 0.3 e at most, in perchlorates, where our DFT code's match a calculation with all the electrons."}, "notes": ["A Bader charge is not an oxidation state: in a salt it's usually smaller, and in an alloy it also counts how the atoms share the space.", "Our own script averages the atoms' charges, and gives any maximum of the density on a bond between two like atoms of a non-metal or metalloid to those atoms.", "Electrons between the atoms, as in an electride, count as an atom's unless the density has a maximum there."], "values": {"mean_charges_e": {"La": 1.77, "Ni": -0.23, "Zn": 0.05, "N": -1.6}, "mean_basin_volumes_Å3": {"La": 20.1, "Ni": 14.7, "Zn": 15.0, "N": 14.6}}, "structure": {"origin_choice": 2, "cell": {"a": 3.851, "c": 8.695}, "sites": [["La", "2c", 0.25, 0.25, 0.3504], ["Ni", "2c", 0.25, 0.25, 0.8329], ["Zn", "2a", 0.75, 0.25, 0], ["N", "2c", 0.25, 0.25, 0.6257]], "relaxed_in": "r²SCAN", "starting_structure": "a calculated one from the Alexandria database"}, "ground_state": {"method": "r²SCAN", "program": "our DFT code", "energy_above_hull_meV_per_atom": 62, "magnetic_order": "none"}, "run_times": {"this_property": ["Our DFT code, r²SCAN single point with Bader charges (8 atoms, 648 k-points): 21 s on 4 vCPUs (AMD EPYC)."]}}